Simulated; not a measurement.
{"formula": "K2AgYbCl6", "space_group": "R-3m", "property": "orbital make-up of the electronic states", "method": {"name": "r²SCAN+rVV10, with Löwdin's projections of the states", "program": "our DFT code", "known_error": "In our tests on 61 crystals, our DFT code and VASP agreed within 0.05 eV on a centre and 1 point on a share nine times in ten, but another choice of orbitals often changes a share by 10 to 60% of itself, and typically moves a centre by 0.1 eV, or by 0.3 for an early metal's d and 0.7 for a metal's p."}, "notes": ["Our DFT code projects the states on free atoms' orbitals, made orthogonal by Löwdin's method, and our own script averages over energy, so counts and shares are approximate.", "A shell's centre is the mean energy of the middle 80% of its filled states, over all its element's atoms, and its marks are the means around their 10% and 90% points. Its count includes its share of the bonds, so a formally empty shell has one too.", "Energies are from the valence-band top, and states are counted down to −12 eV, or −17 for K 3p, Yb 5d and Cl 3p. A shell may have gaps between its marks, so its centre is a mean and needn't be a level. Weight in a distant band can pull a mark far out, and the centre too.", "The shares of the highest filled and the lowest empty state are means over any states that are degenerate with them. Those within 0.3 eV can differ, since a flatter band nearby can outweigh that state.", "The rest of the states lies in shells that aren't named, such as most elements' outer s, or in no orbital, as between the atoms. Most metals' empty p shells aren't projected on, so their neighbours' counts and shares take in part of that weight.", "The d shell of Yb is wide enough to take in part of the neighbours' states, so its weight in the filled states can be too high.", "These states are calculated without spin–orbit coupling, which would split Yb 4f.", "The remaining notes are on the crystal's structure and ground state.", "r²SCAN binds trivalent Yb too weakly, by about 0.6 eV for each Yb atom beyond its usual error, and divalent YbCl₂ by 0.4, in our tests against measurement. It also puts Yb's filled 4f levels too high, which narrows the gap of a compound of divalent Yb or closes it.", "Beside the open 4f shell of trivalent Ce, Eu or Yb, the gap in r²SCAN+rVV10 usually opens at the 4f levels, and was 4 to 8 times too narrow in our tests on five oxides.", "r²SCAN+rVV10 can choose the wrong magnetic order, or give one to a crystal that really has none."], "values": {"filled_shells": {"K 3p": {"electrons_per_atom": 6.0, "centre_eV": -13.01, "lower_mark_eV": -13.0, "upper_mark_eV": -13.0}, "Ag 4d": {"electrons_per_atom": 9.8, "centre_eV": -1.94, "lower_mark_eV": -3.8, "upper_mark_eV": -0.3}, "Yb 5d": {"electrons_per_atom": 1.9, "centre_eV": null, "lower_mark_eV": null, "upper_mark_eV": -1.9}, "Yb 4f": {"electrons_per_atom": 13.2, "centre_eV": -1.63, "lower_mark_eV": -2.5, "upper_mark_eV": -0.8}, "Cl 3p": {"electrons_per_atom": 5.6, "centre_eV": -2.44, "lower_mark_eV": -3.8, "upper_mark_eV": -1.2}}, "shares_within_0.3_eV_of_the_valence_band_top_percent": {"Ag 4d": 43, "Cl 3p": 42, "Yb 4f": 11, "Yb 5d": 1, "the rest": 3}, "shares_within_0.3_eV_of_the_conduction_band_bottom_percent": {"Yb 4f": 76, "Cl 3p": 15, "Ag 4d": 8, "the rest": 1}, "shares_of_the_highest_filled_state_percent": {"Cl 3p": 49, "Ag 4d": 43, "Yb 4f": 7, "the rest": 2}, "shares_of_the_lowest_empty_state_percent": {"Yb 4f": 94, "Cl 3p": 4, "the rest": 1}}, "structure": {"cell": {"a": 7.379, "c": 18.011}, "sites": [["K", "6c", 0, 0, 0.2407], ["Ag", "3a", 0, 0, 0], ["Yb", "3b", 0, 0, 0.5], ["Cl", "18h", 0.1666, 0.8334, 0.5805]], "relaxed_in": "r²SCAN+rVV10", "starting_structure": "a guess, made by putting other elements into another crystal's structure, and relaxing or resizing it with learned potentials"}, "ground_state": {"method": "r²SCAN+rVV10", "program": "our DFT code", "energy_above_hull_meV_per_atom": 53, "magnetic_order": "antiferromagnetic"}, "notes_on_the_results": {"notes": ["Part of Yb 5d lies far down, among the s bands, which pull its lower mark down to −14.6 eV, and can pull its centre too, which comes out at −5.88 eV, so neither is given as a value.", "The highest energy at which K 3p holds most of the states is −12.95 eV, and the next band begins 8.10 eV above that.", "The remaining notes are on the crystal's structure and ground state.", "The crystal's relaxation began in space group Fm-3m with 10 atoms in the primitive cell, and didn't keep that symmetry."]}, "run_times": {"this_property": ["Our DFT code, r²SCAN+rVV10 single point with density of states (20 atoms, 5×5×5 k-mesh, 9×9×9 k-mesh for the density of states, spin-polarised): 1.9 min on 16 vCPUs (Intel Xeon)."]}}